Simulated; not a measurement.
{"formula": "YNbSi", "space_group": "I4/mmm", "property": "magnetic moments under pressure", "method": {"name": "r²SCAN, from cells of slightly less and more volume with the shape and atoms relaxed, at 0 K", "program": "dft", "known_error": "In our tests of r²SCAN on three strongly magnetic metals, the net moment's fall with pressure was within 12% of the measured one in two of them, but three times too small in YFe₂, and in 29 crystals whose d ln m/d ln V was 1 or more, another meta-GGA found no magnetic order in half, and typically differed by a factor of two in the rest."}, "notes": ["The remaining notes are on the crystal's structure and ground state.", "r²SCAN can give a metal moments that are too large, or that the real one lacks, and can choose the wrong order."], "values": {"log_moment_slope_with_log_volume": 0.0, "hydrostatic_bulk_modulus_GPa": 106}, "structure": {"cell": {"a": 3.977, "c": 15.709}, "sites": [["Y", "4e", 0, 0, 0.176], ["Nb", "4c", 0, 0.5, 0], ["Si", "4e", 0, 0, 0.3782]], "relaxed_in": "r²SCAN", "starting_structure": "a calculated one from the Alexandria database"}, "ground_state": {"method": "r²SCAN", "program": "dft", "energy_above_hull_meV_per_atom": 39, "magnetic_order": "antiferromagnetic"}, "notes_on_the_results": {"notes": ["With 2% less and more volume (steps of 0.02 in ln V), and the shape and atoms relaxed, in the same magnetic order, the pressure changes by +2.22 and −2.02 GPa, which is a bulk modulus of 106 GPa. Each 1% of volume changes a by 0.32% and c by 0.37%.", "The integral of the spin density's size, which is 0.20 μB per atom, changes by −0.10% when squeezed and by −0.09% when stretched, so d ln m/d ln V is 0.00.", "The remaining notes are on the crystal's structure and ground state.", "The crystal lies 39 meV per atom above another structure of this formula, one from OQMD in space group P4/nmm."]}, "run_times": {"this_property": ["r²SCAN relaxation in a fixed cell, 5 runs (12 atoms, 392 k-points, spin-polarised): from 17 s to 88 s (both of those: 4 steps) on 16 vCPUs, summing to 3.3 min."]}}